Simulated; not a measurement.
{"formula": "HfCo5", "space_group": "P6/mmm", "property": "magnetic ground state among collinear orders", "method": {"name": "r²SCAN", "program": "dft", "known_error": "On metals of V to Ni other than oxides and halides in our tests, it told rightly whether a magnet has a net moment or is an antiferromagnet in 82 of 96, made strong magnets' net moments 14% too large on average, and gave moments to 13 of 22 that have no magnetic order. Its competing phases and elements may have used any of our builds. Put on one zero, their energies agreed within 0.13 meV per atom in nine of ten, but about one magnetic run in fifty ended in another state."}, "notes": ["The moments are spins alone, and a site's is that within a sphere whose radius is about 0.4 of its atom's shortest bond.", "A label such as Co1 counts that element's sites, in the structure's order.", "The values with spin–orbit coupling rest on a further run, with no atom moved and the spins started along c. All the others leave it out.", "Moments that are too large can reverse the polarisation's sign, as they do in iron.", "r²SCAN puts the magnetic metals Cr, Fe and Co too low in energy beside many of their compounds, so one that has been made can seem unstable, most of all where that element is among its competing phases.", "In our tests r²SCAN made most magnetic metals' net moments too large, a few by over half. A weak moment can be several times too large, and even a large one may not be real."], "caution": "Some of these results are doubtful; see the notes after them.", "values": {"magnetic_order": "ferromagnetic", "kind_of_order_is_decided_in_this_method": true, "net_moment_μB_per_formula_unit": 7.51, "magnetisation_T": 1.14, "site_moments_μB": {"Hf": -0.35, "Co1": 1.65, "Co2": 1.83}, "spin_polarisation_at_fermi_level_percent": -61, "with_spin_orbit": {"sizes_of_spin_moments_μB": {"Hf": 0.35, "Co": {"from": 1.64, "to": 1.83}}, "net_spin_moment_μB_per_formula_unit": 7.52}, "without_it_on_the_same_k_points": {"sizes_of_spin_moments_μB": {"Hf": 0.35, "Co": {"from": 1.65, "to": 1.83}}, "net_spin_moment_μB_per_formula_unit": 7.52}, "list_of_orders": [{"order": "parallel spins", "energy_meV_per_magnetic_atom": 0}, {"order": "spins opposed in none of the Co2–Co2 pairs at 2.37 Å, half of the Co1–Co2 pairs at 2.40 Å and none of the Co1–Co1 pairs at 2.73 Å", "energy_meV_per_magnetic_atom": 131}, {"order": "spins opposed in none of the Co2–Co2 pairs at 2.37 Å, half of the Co1–Co2 pairs at 2.40 Å and all of the Co1–Co1 pairs at 2.73 Å", "energy_meV_per_magnetic_atom": 148}]}, "structure": {"cell": {"a": 4.728, "c": 3.953}, "sites": [["Hf", "1a", 0, 0, 0], ["Co", "2c", "1/3", "2/3", 0], ["Co", "3g", 0.5, 0, 0.5]], "relaxed_in": "r²SCAN", "starting_structure": "a calculated one from the Alexandria database"}, "ground_state": {"method": "r²SCAN", "program": "dft", "energy_above_hull_meV_per_atom": 90}, "notes_on_the_results": {"notes": ["By their coarse meshes of k-points, the list's energies can be several meV off.", "The polarisation is averaged over about 0.1 eV, and is negative since it favours the minority spin.", "Another structure of this formula, one built by analogy in space group F-43m, lies 44 meV per atom below the crystal.", "The opposed moments on Hf are too small to count in the order's name, and over 0.5 μB they would make it ferrimagnetic.", "This is the lowest state found from 12 collinear starts. The list's distances and energies, per Co, are from rougher runs with fewer k-points, on the structure relaxed from parallel spins. With the two compared states relaxed and with the full k-points, the best other state lies 119 meV per Co higher. The list leaves out further states, from +185 up."]}}